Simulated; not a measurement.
{"formula": "PbYAgS3", "space_group": "C2/m", "property": "electric field gradients and quadrupole couplings", "method": {"name": "r²SCAN", "program": "dft", "known_error": "In our tests on 74 crystals, 83 quadrupole couplings of various elements lay typically 10% from the measured ones, and within 25% four times in five, though small ones can be far off."}, "notes": ["The gradients are for atoms at rest. Vzz is the tensor's principal value of largest size. A coupling is the size of eQVzz/h, for the isotope's tabulated quadrupole moment Q (Stone, IAEA, INDC(NDS)-0833, 2021). A site's number counts its element's sites in the structure's order.", "Spin–orbit coupling is left out, which can move the gradients at and beside Pb. In our tests it moved some heavy elements' by next to nothing, and Bi's in Bi₂Se₃ by over half.", "We haven't compared a gradient at Pb with measurement, so the known error doesn't cover it.", "The remaining notes are on the crystal's structure and ground state.", "r²SCAN puts Cu's and Ag's filled d levels too high, so such a compound's gap is typically 0.6 to 1.1 eV too narrow, and can close.", "With spin–orbit coupling a gap in r²SCAN is usually too narrow, so it needn't be nearer the real one than the gap without."], "values": {"sites": {"Ag": {"Vzz_1e21_V_per_m2": -6.09, "asymmetry": 0.09}, "Pb": {"Vzz_1e21_V_per_m2": 14.4, "asymmetry": 0.28}, "Y": {"Vzz_1e21_V_per_m2": 0.9, "asymmetry": 0.69}, "S1": {"Vzz_1e21_V_per_m2": 2.8, "asymmetry": 0.14, "Vzz_axis": "at 16° to its shortest bond (to Ag)", "isotope": "33S", "quadrupole_coupling_size_MHz": 4.7, "highest_NQR_line_MHz": 2.36}, "S2": {"Vzz_1e21_V_per_m2": -5.54, "asymmetry": 0.12, "Vzz_axis": "along a", "isotope": "33S", "quadrupole_coupling_size_MHz": 9.29, "highest_NQR_line_MHz": 4.66}, "S3": {"Vzz_1e21_V_per_m2": -2.52, "asymmetry": 0.31, "Vzz_axis": "towards a neighbouring Y", "isotope": "33S", "quadrupole_coupling_size_MHz": 4.23, "highest_NQR_line_MHz": 2.15}, "S4": {"Vzz_1e21_V_per_m2": 3.27, "asymmetry": 0.23, "Vzz_axis": "towards a neighbouring Ag", "isotope": "33S", "quadrupole_coupling_size_MHz": 5.48, "highest_NQR_line_MHz": 2.76}}}, "structure": {"cell": {"a": 17.318, "b": 3.947, "c": 8.381, "beta": 103.88}, "sites": [["Ag", "4i", 0.0217, 0, 0.7124], ["Pb", "4i", 0.3667, 0, 0.9282], ["Y", "4i", 0.3358, 0, 0.4132], ["S", "2a", 0, 0, 0], ["S", "2d", 0, 0.5, 0.5], ["S", "4i", 0.1723, 0, 0.3607], ["S", "4i", 0.1802, 0, 0.8185]], "relaxed_in": "r²SCAN", "starting_structure": "a calculated one from the Open Quantum Materials Database"}, "ground_state": {"method": "r²SCAN", "program": "dft", "energy_above_hull_meV_per_atom": 23, "magnetic_order": "none"}, "notes_on_the_results": {"notes": ["By Löwdin's projections, S1's p orbital along the axis of Vzz holds 1.63 electrons, and the two across it 1.60 each on average; S2's p orbital along the axis of Vzz holds 1.68 electrons, and the two across it 1.64 each on average; S4's p orbital along the axis of Vzz holds 1.59 electrons, and the two across it 1.62 each on average. These counts move charge from anions to cations, so they compare only between sites with like neighbours, and to about 0.03 electron. In our tests an imbalance of under 0.2 electron followed the gradient poorly."]}, "run_times": {"this_property": ["r²SCAN single point with electric field gradients (12 atoms, 160 k-points): 29 s on 4 vCPUs (Intel Xeon).", "r²SCAN single point (12 atoms, 160 k-points): 41 s on 4 vCPUs (Intel Xeon).", "Together these used 4.7 vCPU-minutes."]}}